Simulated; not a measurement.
{"guest": "C", "face": "NiAl(100)", "about": "C on the face and between the atoms under it. That bears on whether it gathers at the face of a growing film of NiAl, or is buried in it. The face was cut from the crystal with a = 2.88 Å, with Al outermost.", "coverage": "1 C atom in the cell, or 1.5 on each nm²", "method": "Plane-wave PAW DFT in VASP 6.6.1, with its usual datasets at 450 eV. rev-vdW-DF2 made the structures, from the proposals of the learned potential PET-MAD. RPBE, BEEF-vdW and r²SCAN+rVV10 are single points on those, with all lengths scaled to each one's own lattice. The face is an ideal one, in a small cell with no other defect, and energies are electronic unless they say otherwise. The slab is Al40Ni32, 11.5 Å thick with its lowest 24 atoms held, in a cell of 0.66 nm² by 25 Å. Its k-mesh is 3×3 for structures and 4×4 shifted for energies, which are extrapolated from a Gaussian smearing of 0.2 eV, and have a dipole correction. The slab's runs have no spin, and each state was tested for a magnet from one start in rev-vdW-DF2. Against rev-vdW-DF2's, lengths are +1.3% in RPBE, +0.7% in BEEF-vdW, -0.7% in r²SCAN+rVV10. A depth is measured from the surface that a ball of radius 4 Å traces as it rolls over the film's nuclei. An atom is on the face where that is negative, shallow down to 2.15 Å, and deep from there to 4.3 Å.", "search": "PET-MAD relaxed 56 starts of the atom, on the face and under it, and found 8 minima that leave the other atoms on their sites. DFT relaxed the lowest few of each zone. A zone's state is the lowest that ended there. Any structure in which whole planes of the film had slid was set aside, even if lower, since these values are for the unfaulted film. PET-MAD then tried 45 bands between near minima, and 48 pushes of the atom. A top is the highest saddle that DFT converged on the lowest route that was found between two states, and was followed down on both sides. A route may begin at any site on the face whose depth is less than −0.8 Å, since moves along the face are taken to be easier. A lower state or route may exist, and a hop this near the face needn't have the bulk's barrier. Last, as a test, each buried state with a film atom over 0.6 Å off its clean site was shaken at random, by about 0.08 Å an atom, and relaxed again. One such shake can miss an unstable state.", "known_errors": ["Our check against measurements, mostly quoted ones, had only lone atoms in pure metals, with no halogen and only two on a lattice site. It added the interstitials' zero-point energies. For the deepest H's energy against the enthalpy of solution in the bulk, in 14 cases (H), rev-vdW-DF2 was off by a mean 0.11 eV (24% of their mean size), and by 21% in the changes between them, which met our mark. The first figure is 42% in RPBE, 52% in BEEF-vdW and 23% in r²SCAN+rVV10. For the face's state against the deepest, beside the enthalpy of segregation, in 15 cases (C, S, Si and H), rev-vdW-DF2 was off by a mean 0.29 eV (23% of their mean size), and by 56% in the changes between them, which missed our mark. The first figure is 25% in RPBE, 25% in BEEF-vdW and 30% in r²SCAN+rVV10. Those on a lattice site were off by 0.70 eV (50%) and 0.75 eV (79%), against measurements that we had marked beforehand as weak.", "For the barriers against measured ones, most of which are of diffusion in the bulk and were set beside the inner hop's, in 15 cases (C, H, N and O), rev-vdW-DF2 was off by a mean 0.24 eV (18% of their mean size), and by 34% in the changes between them, which missed our mark. The first figure is 17% in RPBE, 19% in BEEF-vdW and 19% in r²SCAN+rVV10.", "In random samples, the differences between a case's states and tops moved by a mean 0.01 eV (1% of their mean size) and at most 0.10 eV, in 174 cases, with two more k-points each way in rev-vdW-DF2. Lone atoms' formation energies then moved by a mean 0.01 eV (1% of their mean size) and at most 0.14 eV, in 171 cases. The Bader charges' grid wasn't tested.", "Our DFT code, a second code with its own datasets, differed on the energies between states and tops by a mean 0.02 eV (1% of their mean size) and at most 0.14 eV, in 122 cases, and in r²SCAN+rVV10 by a mean 0.02 eV (1% of their mean size) and at most 0.15 eV, in 122 cases. It didn't repeat the formation energies.", "On lattice sites, a larger slab moved those differences in rev-vdW-DF2 by a mean 0.11 eV (13% of their mean size) and at most 0.53 eV, in 18 cases, and the formation energies by a mean 0.09 eV (5% of their mean size) and at most 0.59 eV, in 20 cases.", "Between the atoms, a larger slab moved those differences in rev-vdW-DF2 by a mean 0.08 eV (4% of their mean size) and at most 0.37 eV, in 9 cases, and the formation energies by a mean 0.05 eV (4% of their mean size) and at most 0.20 eV, in 9 cases.", "With three times the starts, on the same potential, 1 of 119 states and 1 of 15 tops were new or over 0.05 eV lower."], "states": {"on the face": {"formation_energy_eV": {"from": "CH4 less 2 H2, in the gas", "rev-vdW-DF2": 1.11, "RPBE": 1.45, "BEEF-vdW": 1.18, "r²SCAN+rVV10": 1.13, "range": "0.34 eV, 28% of their mean size", "signs": "agree"}, "in_rev-vdW-DF2": {"depth_Å": -1.09, "height_over_the_clean_face's_outermost_atoms_Å": 0.6, "nearest_neighbours_Å": {"Al": [2.03, 2.03, 2.03, 2.03], "Ni": [2.21]}, "bader_charge_e": -2.58, "largest_move_of_a_film_atom_Å": 0.24, "strain_energy_of_the_film_without_its_guests_on_the_structures_mesh_eV": 0.17, "wavenumbers_cm-1": "399 562 566", "it_and_its_neighbours_Å": "C 0.00 0.00 0.60; Al 1.94 0.00 0.01; Al -1.94 0.00 0.01; Al 0.00 -1.94 0.01; Al 0.00 1.94 0.01; Ni 0.00 0.00 -1.61"}}, "shallow": {"formation_energy_eV": {"from": "CH4 less 2 H2, in the gas", "rev-vdW-DF2": 3.15, "RPBE": 3.59, "BEEF-vdW": 3.36, "r²SCAN+rVV10": 3.62, "range": "0.47 eV, 14% of their mean size", "signs": "agree"}, "energy_over_that_on_the_face_eV": {"rev-vdW-DF2": 2.04, "RPBE": 2.14, "BEEF-vdW": 2.18, "r²SCAN+rVV10": 2.49, "range": "0.45 eV, 20% of their mean size", "signs": "agree"}, "in_rev-vdW-DF2": {"depth_Å": 0.93, "height_over_the_clean_face's_outermost_atoms_Å": -0.78, "nearest_neighbours_Å": {"Ni": [1.98, 2.01, 2.01, 2.05], "Al": [2.01, 2.12]}, "bader_charge_e": -1.55, "largest_move_of_a_film_atom_Å": 1.42, "strain_energy_of_the_film_without_its_guests_on_the_structures_mesh_eV": 1.17, "wavenumbers_cm-1": "394 449 582", "it_and_its_neighbours_Å": "C 0.00 0.00 -0.78; Ni 1.94 -0.18 -1.16; Ni 0.26 1.90 -1.36; Ni -0.03 -1.98 -1.14; Al -0.78 -0.19 1.07; Ni -1.94 -0.11 -1.43; Al 0.13 -0.12 -2.89"}}, "deep": {"formation_energy_eV": {"from": "CH4 less 2 H2, in the gas", "rev-vdW-DF2": 3.8, "RPBE": 4.18, "BEEF-vdW": 4.04, "r²SCAN+rVV10": 4.28, "range": "0.48 eV, 12% of their mean size", "signs": "agree"}, "energy_over_that_on_the_face_eV": {"rev-vdW-DF2": 2.69, "RPBE": 2.73, "BEEF-vdW": 2.86, "r²SCAN+rVV10": 3.16, "range": "0.47 eV, 16% of their mean size", "signs": "agree"}, "in_rev-vdW-DF2": {"depth_Å": 2.58, "height_over_the_clean_face's_outermost_atoms_Å": -2.9, "nearest_neighbours_Å": {"Al": [1.89, 1.89], "Ni": [1.95, 1.95, 1.95, 1.95]}, "bader_charge_e": -1.75, "largest_move_of_a_film_atom_Å": 0.45, "strain_energy_of_the_film_without_its_guests_on_the_structures_mesh_eV": 1.06, "wavenumbers_cm-1": "538 564 813", "it_and_its_neighbours_Å": "C 0.00 0.00 -2.90; Al -1.34 -1.33 -2.79; Al 1.33 1.34 -2.79; Ni -0.96 0.96 -1.50; Ni 0.95 -0.95 -1.49; Ni 1.00 -1.00 -4.25; Ni -1.00 1.00 -4.25"}}}, "barriers": {"rates": "By transition-state theory for one atom, at kT/h over the highest in free energy of the top and the two states, with no tunnelling or count of equivalent paths. Only that atom vibrates, harmonically and as in rev-vdW-DF2, with modes under 50 cm⁻¹ raised to that. At a top it has the two modes across its own motion.", "°C": [200, 300, 400], "from the face to the shallow state": {"route": "PET-MAD's route has 4 saddles, of which DFT tried the highest 4. DFT tried the tops of 2 routes.", "inward": {"barrier_eV": {"rev-vdW-DF2": 2.04, "RPBE": 2.14, "BEEF-vdW": 2.18, "r²SCAN+rVV10": 2.49, "range": "0.45 eV, 20% of their mean size"}, "rev-vdW-DF2_zero_point_change_to_the_top_eV": -0.03, "rev-vdW-DF2_prefactor_at_300_°C_per_s": "8.8e+12", "log10_rate_constant_per_s": {"rev-vdW-DF2": [-8.6, -4.8, -2.0], "RPBE": [-9.7, -5.6, -2.8], "BEEF-vdW": [-10.1, -6.0, -3.1], "r²SCAN+rVV10": [-13.4, -8.7, -5.4], "range": [4.8, 3.9, 3.4]}}, "outward": {"no_single_barrier_or_rate": "In rev-vdW-DF2 on the structures' mesh, the route passes a minimum 0.27 eV under this state, at a depth of 1.1 Å, from which it has to climb 0.27 eV. That minimum would hold the atom, and the top's height wouldn't give the time that this way takes.", "top_over_this_state_eV": {"rev-vdW-DF2": 0.0, "RPBE": 0.0, "BEEF-vdW": 0.0, "r²SCAN+rVV10": 0.0, "range": "0.00 eV, of values near zero"}}, "top_in_rev-vdW-DF2": {"depth_Å": 0.92, "height_over_the_clean_face's_outermost_atoms_Å": -0.77, "nearest_neighbours_Å": {"Ni": [1.99, 2.01, 2.01, 2.05], "Al": [2.01, 2.12]}, "bader_charge_e": -1.55, "largest_move_of_a_film_atom_Å": 1.42, "strain_energy_of_the_film_without_its_guests_on_the_structures_mesh_eV": 1.18, "wavenumbers_cm-1": "408 577", "it_and_its_neighbours_Å": "C 0.00 0.00 -0.77; Ni 1.94 -0.18 -1.16; Ni 0.27 1.90 -1.36; Ni -0.03 -1.98 -1.14; Al -0.78 -0.21 1.07; Ni -1.94 -0.12 -1.43; Al 0.13 -0.13 -2.89"}, "minima_on_its_two_sides_in_rev-vdW-DF2": {"outer": {"is": "shallow", "depth_Å": 0.9, "eV_against_the_top_on_the_structures_mesh": 0.0}, "inner": {"is": "with one of the film's atoms moved by over 1.5 Å", "depth_Å": 1.13, "eV_against_the_top_on_the_structures_mesh": -0.27}}}, "from the shallow state to the deep state": {"route": "PET-MAD's route has 4 saddles, of which DFT tried the highest 4. DFT tried the tops of 2 routes.", "inward": {"no_single_barrier_or_rate": "On PET-MAD the route passes a minimum 0.3 eV under this state, at a depth of 0.5 Å, from which it has to climb 0.9 eV. If it is that deep, it would hold the atom, and the top's height wouldn't give the time that this way takes.", "top_over_this_state_eV": {"rev-vdW-DF2": 0.7, "RPBE": 0.66, "BEEF-vdW": 0.74, "r²SCAN+rVV10": 0.73, "range": "0.08 eV, 11% of their mean size"}}, "outward": {"no_single_barrier_or_rate": "In rev-vdW-DF2 on the structures' mesh, the route passes a minimum 0.31 eV under this state, at a depth of 1.8 Å, from which it has to climb 0.18 eV. That minimum would hold the atom, and the top's height wouldn't give the time that this way takes.", "top_over_this_state_eV": {"rev-vdW-DF2": 0.05, "RPBE": 0.07, "BEEF-vdW": 0.06, "r²SCAN+rVV10": 0.07, "range": "0.02 eV, of values near zero"}}, "top_in_rev-vdW-DF2": {"depth_Å": 2.22, "height_over_the_clean_face's_outermost_atoms_Å": -2.66, "nearest_neighbours_Å": {"Al": [1.91, 1.92], "Ni": [1.94, 1.97, 2.01, 2.35]}, "bader_charge_e": -1.82, "largest_move_of_a_film_atom_Å": 0.48, "strain_energy_of_the_film_without_its_guests_on_the_structures_mesh_eV": 1.18, "wavenumbers_cm-1": "546 752", "it_and_its_neighbours_Å": "C 0.00 0.00 -2.66; Al 0.95 1.64 -2.88; Al -1.65 -0.96 -2.82; Ni 0.62 -0.65 -4.39; Ni 0.49 -0.81 -0.93; Ni -1.18 1.18 -1.55; Ni -1.26 1.23 -4.22"}, "minima_on_its_two_sides_in_rev-vdW-DF2": {"outer": {"is": "shallow", "depth_Å": 1.89, "eV_against_the_top_on_the_structures_mesh": -0.16}, "inner": {"is": "deep", "depth_Å": 2.49, "eV_against_the_top_on_the_structures_mesh": -0.06}}}}, "doubts": ["Some of these results are doubtful; see the notes after them."], "notes_on_the_results": {"doubts": ["The clean slab may be a magnet, as its test with spin gave no usable energy.", "The shallow state has one of the film's atoms 1.4 Å off its site, so its energy includes that rearrangement.", "The shallow state isn't the lowest that was found. A structure with one of the film's atoms moved by over 1.5 Å lies 0.27 eV lower, in rev-vdW-DF2 on the structures' mesh, and such structures weren't sought for themselves.", "The top before the shallow state has a minimum on its inner side that lies 0.27 eV under that side's state, so the barrier from there is that much higher."]}, "run_times": ["rev-vdW-DF2 single points on a crystal at several volumes in VASP (2 atoms): 381 s on 16 vCPUs (AMD EPYC).", "RPBE single points on a crystal at several volumes in VASP (2 atoms): 28 s on 16 vCPUs (AMD EPYC).", "BEEF-vdW single points on a crystal at several volumes in VASP (2 atoms): 385 s on 16 vCPUs (AMD EPYC).", "r²SCAN+rVV10 single points on a crystal at several volumes in VASP (2 atoms): 86 s on 16 vCPUs (AMD EPYC).", "a search with the learned potential PET-MAD, 6 runs (72 to 73 atoms): 3 to 3,707 s each on 16 vCPUs (AMD EPYC, Intel Xeon).", "rev-vdW-DF2 relaxation of a slab in VASP, with the learned potential PET-MAD choosing the steps, 13 runs (72 to 73 atoms): 341 to 1,872 s each on 16 vCPUs (AMD EPYC, Intel Xeon).", "rev-vdW-DF2 single point on a slab in VASP, with Bader's charges by critic2, 8 runs (72 to 73 atoms): 378 to 830 s each on 16 vCPUs (AMD EPYC, Intel Xeon).", "RPBE, BEEF-vdW and r²SCAN+rVV10 single points on a slab in VASP, 6 runs (72 to 73 atoms): 2,078 to 4,180 s each on 16 vCPUs (AMD EPYC, Intel Xeon).", "rev-vdW-DF2 test for spin in VASP (72 atoms): 5,121 s on 16 vCPUs (AMD EPYC).", "rev-vdW-DF2 test for spin, force constants of a guest, and single point without it in VASP, 6 runs (73 atoms): 2,196 to 10,151 s each on 16 vCPUs (AMD EPYC, Intel Xeon).", "rev-vdW-DF2 search for a saddle in VASP, with the learned potential PET-MAD choosing the steps, 10 runs (73 atoms): 1,152 to 2,228 s each on 16 vCPUs (AMD EPYC, Intel Xeon).", "rev-vdW-DF2 relaxations from a saddle's two sides in VASP, with the learned potential PET-MAD choosing the steps, 2 runs (73 atoms): 1,906 to 2,183 s each on 16 vCPUs (AMD EPYC, Intel Xeon).", "rev-vdW-DF2 band between two minima in VASP, with the learned potential PET-MAD choosing the steps (73 atoms): 8,453 s on 32 vCPUs (AMD EPYC).", "rev-vdW-DF2 relaxation of a molecule, and its single points in four functionals, in VASP, 2 runs (2 to 5 atoms): 132 to 153 s each on 16 vCPUs (AMD EPYC)."]}